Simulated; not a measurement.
{"formula": "Ag2(O2)F3", "space_group": "P-1", "property": "electronic permittivity and Born charges", "method": {"name": "HSE06 perturbation theory, with the ions held, on the structure from r²SCAN, in its magnetic order", "program": "dft", "known_error": "In our tests of HSE06 on 15 magnetic insulators, beside four in which it gave no value or didn't finish, the electronic permittivity was typically 6% from the measured one, and no crystal's mean error was much over 10%, except in two compounds of Eu, whose values were 20 and 51% too high, but no tested crystal had a moment on a 4d or 5d metal."}, "notes": ["HSE06, or a U, can also open a gap in a crystal that is really a metal, and an insulator's response then doesn't apply to it.", "The structure's stability wasn't tested in HSE06.", "The remaining notes are on the crystal's structure and ground state.", "r²SCAN can give a metal moments that are too large, or that the real one lacks, and can choose the wrong order."], "caution": "Some of these results are doubtful; see the notes after them.", "structure": {"cell": {"a": 3.689, "b": 5.72, "c": 4.777, "alpha": 76.64, "beta": 83.76, "gamma": 84.52}, "sites": [["Ag", "2i", 0.331, 0.2935, 0.8474], ["O", "2i", 0.4013, 0.9382, 0.4577], ["F", "1a", 0, 0, 0], ["F", "2i", 0.2387, 0.4649, 0.2423]], "relaxed_in": "r²SCAN", "starting_structure": "a calculated one from the Alexandria database"}, "values": {"electronic_permittivity": null, "refractive_index": null, "principal_refractive_indices": null, "birefringence": null, "reflectance_below_the_gap": null, "electronic_polarisability_Å3_per_formula_unit": null, "electronic_permittivity_tensor": null, "born_charges_e": null}, "ground_state": {"method": "r²SCAN", "program": "dft", "energy_above_hull_meV_per_atom": 77, "magnetic_order": "antiferromagnetic", "kind_of_order_is_decided_in_this_method": false}, "notes_on_the_results": {"notes": ["The numbers that follow are only as calculated, and are too unsure to count as results. The response to a field didn't converge with the k-points of our usual mesh, and a run on a finer one gave no result.", "Electronic permittivity ε∞, with the ions held: principal values of 2.63, 6.13 and 78.51, with a mean of 29.09. Well below the gap and above the vibrations, the mean gives a refractive index of 5.393, and the birefringence is 7.239.", "Born charges in e, as means over directions: Ag +1.72 (principal values −3.07, +1.41 and +6.81), O −0.01 (principal values −1.00, +0.02 and +0.95), F1 +7.65 (principal values −1.64, −0.65 and +25.23), F2 −5.53 (principal values −17.18, −1.08 and +1.67).", "The crystal has no gap in r²SCAN, and a separate run found one of 0.33 eV in HSE06.", "Where the gap without exact exchange is narrow or closed, as it is here, HSE06's electronic permittivity can be far off.", "The remaining notes are on the crystal's structure and ground state.", "The magnetic order is undecided, since the lowest states are too close to rank with confidence.", "The crystal's O₂ or O₃ groups have unpaired electrons, which r²SCAN spreads into a band. The superoxides of K, Rb and Cs are really insulators (Kováčik et al., 2012, arXiv:1206.1423), and this crystal may well be one too."]}, "run_times": {"this_property": ["HSE06 single point (14 atoms, 48 k-points, spin-polarised): 68 s on 16 vCPUs (Intel Xeon).", "HSE06 DFPT permittivity and Born charges with their ground state (14 atoms, 48 k-points, spin-polarised): 55 min on 32 vCPUs (Intel Xeon).", "PBEsol single point (14 atoms, 48 k-points, spin-polarised): 22 s on 4 vCPUs (Intel Xeon).", "PBEsol single point (14 atoms, 504 k-points, spin-polarised): 24 s on 16 vCPUs (Intel Xeon).", "PBEsol single point with band energies, 3 runs (14 atoms, 504 k-points, spin-polarised): from 11 s (bands at 52 k-points) to 91 s (bands at 634 k-points) on 16 vCPUs, summing to 2.1 min.", "HSE06 DFPT permittivity and Born charges with their ground state, unfinished (14 atoms, 180 k-points, spin-polarised): 14 h on 32 vCPUs (Intel Xeon).", "Together these used 482 vCPU-hours."]}}